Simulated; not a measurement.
{"series": "Pairs of Sr on a site of La with a defect on a site of O in rhombohedral LaAlO3, at the charge 0", "what_changes": "the partner", "about": "These values are gathered from the members' own records, and the series may have further members that aren't given here. A pair of members is compared in the methods that have both. The methods disagree on it if two put it in opposite orders, each by more than any stated margin, and it's otherwise too close to tell if one is within that margin. Signs are counted likewise. A percentage is null where the mean size is within the margin. Agreement between methods doesn't show that they're right.", "quantities": [{"quantity": "the relaxation volume, in Å³", "methods_and_checks": ["Plane-wave PAW DFT, from supercells' stresses, with each method on its own lattice. Against measurements, and as a share of their mean size, HSE06 missed the volumes of 12 dopants in Si, Ge, GaAs and diamond by 20% on average, the pressure shifts of 16 levels in Si, Ge, GaAs and InP by 19%, and the traceless dipoles of 6 defects in Si and diamond by 26%, with every clear sign right. Most of those levels' shifts are largely the band's own. No other host was checked, and so no oxide or nitride."], "members": [{"member": "F on a site of O", "note": "This volume probably depends on the supercell.", "HSE06": 0.8, "DD-r²SCAN": 0.4, "r²SCAN": 0.4, "HSEsol": 0.5}, {"member": "a vacancy of O", "HSE06": -0.5, "DD-r²SCAN": -0.7, "r²SCAN": -0.8}], "agreement": {"margin": 0.7, "all methods": {"on_each_member's_sign": {"agree": 0, "disagree": 0, "too_close_to_tell": 2}, "on_each_pair's_order": {"agree": 1, "disagree": 0}}, "DD-r²SCAN against HSE06": {"on_each_member's_sign": {"agree": 0, "disagree": 0, "too_close_to_tell": 2}, "on_each_pair's_order": {"agree": 1, "disagree": 0}, "mean_difference": -0.3, "mean_absolute_difference_as_percent_of_the_mean_size": null, "mean_absolute_difference_in_changes_between_members_as_percent_of_their_mean_size": 15.4}, "r²SCAN against HSE06": {"on_each_member's_sign": {"agree": 0, "disagree": 0, "too_close_to_tell": 2}, "on_each_pair's_order": {"agree": 1, "disagree": 0}, "mean_difference": -0.35, "mean_absolute_difference_as_percent_of_the_mean_size": null, "mean_absolute_difference_in_changes_between_members_as_percent_of_their_mean_size": 7.7}}}]}